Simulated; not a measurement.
{"step": "CH3CHO* → CH2CHO* + H*", "face": "Mo(110)", "about": "Part of a network of reactions for the thermal atomic layer deposition of Mo on itself. The slab was cut from the crystal at rev-vdW-DF2's lattice (a = 3.149 Å), and is 6.7 Å thick, with its lowest 50% of atoms held. In rev-vdW-DF2's tests of this slab with Cl, CO and an adatom, a finer k-mesh than the energies' moved an energy of adsorption by up to 0.03 eV (1.5%), a wider cell (where the site was the same) by 0.02 eV (0.8%), and more held layers by 0.02 eV (0.9%), where the percentages are of those energies' mean size. ", "method": "Plane-wave PAW DFT in our DFT code. rev-vdW-DF2 made the structures and vibrations, from starts that learned potentials proposed, and r²SCAN+rVV10, optB88-vdW and RPBE are single points on those structures. optB88-vdW is close kin to rev-vdW-DF2, so their agreement shows little, and RPBE has no dispersion, so it binds large fragments too weakly. A star marks what is adsorbed. Each fragment is alone in its cell on a clean face, where a film that grows is crowded and rough. Energies are electronic, with no zero-point energy unless they say so. The slab is Mo64, with its lowest 32 atoms held, in a cell of 1.12 nm² by 22.5 Å, with a dipole correction. Its k-mesh is 2×2 shifted for structures and 3×3 for energies, which are extrapolated from a Gaussian smearing of 0.2 eV. Each energy had a search for lower electronic states. rev-vdW-DF2's also tested for a magnet, and the other methods have spin only where it found one. Wavenumbers are with the slab held still, so by the reduced mass the stretch of a bond to one of its atoms is too low, by up to about half where that atom is much the lighter. Reactants and products are each at their lowest found, and apart, from runs that aren't among those timed here. Free molecules and solids were relaxed in rev-vdW-DF2 too, in cells and meshes of their own, and each method has one cutoff for them and the slab. Atoms count as bonded within 1.22 times the sum of their covalent radii plus 0.1 Å, and hollows of different stacking aren't told apart.", "search": "The learned potential PET-MAD began 18 scans and 40 guesses with the bonds half made, and refined the lowest, which it also tried at 24 other places. Another learned potential climbed from 32 copies of the lowest tops. DFT tried 4 of the lowest paths, and a lower one may exist. Moves between sites and conformers are taken to be faster than the step. One calculator jumped between all these structures, which is the likely cause of any warning on its trajectory's energy.", "known_errors": ["Against 15 barriers of small molecules on Ru, Rh, Ir and NiAl, derived from measurements (three are those of functionals that match molecular beams, one of them RPBE), the mean absolute error was 0.41 eV (46% of the mean size) in rev-vdW-DF2, 0.50 (55%) in r²SCAN+rVV10, 0.35 (39%) in optB88-vdW and 0.16 (18%) in RPBE. On average rev-vdW-DF2 put the 7 from the gas 0.56 eV (77%) too low, the 5 splittings on the surface 0.29 eV (31%) too low and the 3 recombinations 0.28 eV (22%) too high. In rev-vdW-DF2, 29 differences between them of over 0.2 eV (0.87 on average) were 58% off, and 86% had the right sign. So rev-vdW-DF2 missed our pass mark (0.2 eV and 25%, with differences under 50% off and 85% right in sign). RPBE met it. Trends between faces are barely tested. No measured case had a halogen, a precursor or a large ligand, or was on Mo or a silicide.", "A random 162 steps were searched again on PET-MAD alone, about three times as hard and from another seed. In rev-vdW-DF2 its top was over 0.1 eV lower (about 14% of a typical barrier) in 24, and that much higher in 11. Only 10 of the lower ones were converged saddles that lead to the products, and those were at most 0.5 eV lower.", "As a test of the program alone, VASP made r²SCAN+rVV10 single points on the same structures for 1099 steps of smaller fragments without spin. Its barriers differed from our DFT code's by a mean 0.004 eV (0.6% of their mean size), and by at most 0.03."], "outcome": "The top is a saddle that was converged on DFT's forces, with a negative curvature along its mode. DFT relaxations from its two sides gave the structures before and after it. Those could stop at 0.05 eV/Å, so either may be a shelf and no true minimum.", "top_above_the_reactants_eV": {"rev-vdW-DF2": 0.31, "r²SCAN+rVV10": 0.33, "optB88-vdW": 0.38, "RPBE": 0.45, "range": "0.14 eV, 38% of their mean size (0.07 eV without RPBE)"}, "top_above_the_free_molecule_eV": {"rev-vdW-DF2": -1.82, "r²SCAN+rVV10": -2.08, "optB88-vdW": -1.71, "RPBE": -0.69, "range": "1.39 eV, 88% of their mean size (0.37 eV without RPBE)", "signs": "agree"}, "reaction_energy_eV": {"rev-vdW-DF2": -0.51, "r²SCAN+rVV10": -0.55, "optB88-vdW": -0.47, "RPBE": -0.34, "range": "0.21 eV, 45% of their mean size (0.08 eV without RPBE)", "signs": "agree"}, "rates": {"about": "By transition-state theory, at kT/h over the highest in free energy of the top and the two sides, with no tunnelling, diffusion or count of equivalent paths. Where two fragments meet, a constant is per site, and is to be multiplied by both coverages. The adsorbate's atoms vibrate harmonically on a rigid slab, with imaginary modes and those under 50 cm⁻¹ raised to that, which understates the entropy of what is loosely bound.", "°C": [200, 300, 400], "forward": {"rev-vdW-DF2_zero_point_change_to_the_top_eV": -0.14, "rev-vdW-DF2_prefactor_over_the_top_at_300_°C_per_s": "1.9e+12", "log10_rate_constant_per_s": {"rev-vdW-DF2": [10.4, 10.7, 11.0], "r²SCAN+rVV10": [10.2, 10.6, 10.9], "optB88-vdW": [9.6, 10.1, 10.5], "RPBE": [9.0, 9.6, 10.0], "range": [1.4, 1.1, 1.0], "range_without_RPBE": [0.8, 0.6, 0.5]}}, "backward": {"rev-vdW-DF2_zero_point_change_to_the_top_eV": -0.01, "rev-vdW-DF2_prefactor_over_the_top_at_300_°C_per_s": "8.4e+12", "log10_rate_constant_per_s": {"rev-vdW-DF2": [4.2, 5.8, 6.9], "r²SCAN+rVV10": [3.7, 5.3, 6.5], "optB88-vdW": [4.0, 5.6, 6.7], "RPBE": [4.6, 6.1, 7.1], "range": [0.9, 0.8, 0.6], "range_without_RPBE": [0.5, 0.5, 0.4]}}, "from_the_gas": {"about": "Of an ideal gas that is trapped at every collision, and then either leaves or takes this step, on 15 sites a nm².", "collisions_per_site_and_s_at_10_Pa": [12000.0, 11000.0, 10000.0], "log10_chance_per_collision": {"rev-vdW-DF2": [0.0, 0.0, 0.0], "r²SCAN+rVV10": [0.0, 0.0, 0.0], "optB88-vdW": [0.0, 0.0, 0.0], "RPBE": [0.0, 0.0, -0.1], "range": [0.0, 0.0, 0.1], "range_without_RPBE": [0.0, 0.0, 0.0]}}}, "in_rev-vdW-DF2": {"apart": {"CH3CHO*": "C to 3 Mo; H to 1 Mo; O to 2 Mo", "CH2CHO*": "C to 2 Mo (×2); H to 1 Mo; O to 2 Mo", "H*": "H to 3 Mo"}, "along_the_path": {"before": {"eV_against_the_top_on_the_structures_mesh": -0.29, "parting_C1–H2_Å": 1.15, "bonded": "C to 1 Mo; H to 1 Mo (×2); C to 3 Mo; O to 2 Mo"}, "top": {"eV_against_the_top_on_the_structures_mesh": 0.0, "parting_C1–H2_Å": 1.56, "bonded": "C to 1 Mo; H to 1 Mo (×2); C to 3 Mo; O to 2 Mo"}, "after": {"eV_against_the_top_on_the_structures_mesh": -0.54, "parting_C1–H2_Å": 2.54, "bonded": "C to 1 Mo; H to 3 Mo; C to 2 Mo; H to 1 Mo; O to 2 Mo"}}, "at_the_top": {"bonds_to_the_slab_Å": {"C1–Mo(s)": [2.35], "H2–Mo(s)": [1.81], "C5–Mo(s)": [2.29, 2.34, 2.69], "H6–Mo(s)": [2.11], "O7–Mo(s)": [2.1, 2.26]}, "own_bonds_Å": {"C1–H3": 1.09, "C1–H4": 1.09, "C1–C5": 1.46, "C5–H6": 1.15, "C5–O7": 1.42}, "bader_charge_e": -1.1, "bader_charges_e": {"C1": -0.13, "H2": -0.17, "H3": 0.06, "H4": 0.06, "C5": 0.13, "H6": 0.01, "O7": -1.06}, "work_function_eV": {"clean": 4.84, "with_it": 4.44}, "d_band_centre_of_the_bonded_atoms_when_clean_eV": -0.21, "largest_move_of_a_slab_atom_Å": 0.17, "wavenumbers_cm-1": "986i 167 200 212 349 379 423 480 503 776 872 999 1065 1071 1138 1182 1383 1682 2471 3006 3082", "structure_Å": "C1 0.00 0.00 2.46; H2 1.33 -0.25 1.67; H3 0.46 0.84 3.00; H4 -0.03 -0.93 3.03; C5 -1.23 0.32 1.75; H6 -2.11 -0.34 2.05; O7 -1.65 1.68 1.66; Mo(s) 0.33 -0.38 0.16; Mo(s) -2.41 -0.52 -0.03; Mo(s) -0.47 2.23 0.01; Mo(s) -3.23 2.17 0.11"}}, "notes": ["No barrier was sought between the gas and its adsorbed state."], "run_times": ["a search for a fragment's poses with the learned potential PET-MAD (71 atoms): 275 s on 16 vCPUs (AMD EPYC).", "a search for a step's saddles with the learned potential PET-MAD (71 atoms): 268 s on 16 vCPUs (AMD EPYC).", "rev-vdW-DF2 search for a saddle and its ends in our DFT code, with the learned potential PET-MAD choosing the steps, 2 runs (71 atoms): 415 to 683 s each on 16 vCPUs (AMD EPYC).", "rev-vdW-DF2 relaxation of a slab in our DFT code (64 atoms): 29 s on 16 vCPUs (AMD EPYC).", "rev-vdW-DF2 single point on a slab in our DFT code, with a search for lower electronic states, 3 runs (64 to 71 atoms): 19 to 266 s each on 16 vCPUs (AMD EPYC).", "r²SCAN+rVV10 single point on a slab in our DFT code, with a search for lower electronic states, 2 runs (64 to 71 atoms): 123 to 167 s each on 16 vCPUs (AMD EPYC).", "optB88-vdW single point on a slab in our DFT code, with a search for lower electronic states, 2 runs (64 to 71 atoms): 37 to 51 s each on 16 vCPUs (AMD EPYC).", "RPBE single point on a slab in our DFT code, with a search for lower electronic states, 2 runs (64 to 71 atoms): 32 to 56 s each on 16 vCPUs (AMD EPYC).", "searches for saddles and their ends with a learned potential, and not DFT (71 atoms): 19 s on one shared H100.", "rev-vdW-DF2 force constants of an adsorbate by finite differences in our DFT code, 2 runs (71 atoms): 296 to 373 s each on 16 vCPUs (AMD EPYC)."]}